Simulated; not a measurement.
{"defect": "interstitial Cl", "place": "0.3 Å into the amorphous In₃GaZn₂O₈ from interface 2, amorphous In₃GaZn₂O₈ over amorphous HfO₂", "stack": "amorphous HfO₂ on amorphous In₃GaZn₂O₈", "series": ["an interstitial at one place by the interface (at atom O186) in a stack of amorphous HfO₂ on amorphous In₃GaZn₂O₈, by its element"], "model": "The clean cell has 260 atoms and is 11.0 × 11.0 Å in the plane. It repeats 14 Å of amorphous In₃GaZn₂O₈ and 12 Å of amorphous HfO₂, with no vacuum. The periodic stack has 14 Å of amorphous In₃GaZn₂O₈ and 12 Å of amorphous HfO₂, with two abrupt interfaces and no hydrogen. Both glasses were melted and quenched together, with walls to keep their cations from mixing, on the learned potential NEP89, and then annealed on the learned potential PET-MAD, while a restraint kept the layers from polarising along the normal. This one was chosen from 8 that r²SCAN relaxed, by their energies, gaps, built-in fields and odd coordinations. It was quenched as InGaZnO₄, and In then replaced half of the Ga, evenly in depth and on the sites with more neighbours. r²SCAN aged it by keeping whichever of 812 local disturbances lowered it, and relaxed its atoms and its period at a fixed area. The glass rearranged on that replacement, with atoms moving by up to 2.3 Å, so a site may have other neighbours than in the InGaZnO₄ stack. The disorder of so small a cell leaves a built-in field of about 0.4 V/nm in the amorphous In₃GaZn₂O₈, in r²SCAN. It is one model of many possible local structures.", "method": "Plane-wave PAW DFT in our DFT code, with waves that fade out about a cutoff of 510 eV and end at 561, the one k-point (¼, ¼, ¼) and 0.01 eV of Gaussian smearing. The meta-GGA r²SCAN and the screened hybrid HSE06 each relaxed all the atoms, at a fixed lattice. The learned potential PET-MAD, which knows no charge, relaxed 76 starts near this site and proposed 32 forms. Rough neutral single points, and then the relaxed states' orbitals, suggested which charges could be stable with the Fermi level between about -0.2 and 3.9 eV on HSE06's scale below. No charge past ±4 was tried, nor past ±2 in a cell that differs from the clean one only by an O atom or an added H. r²SCAN relaxed the likeliest forms, and some that were built by rule, with the charge +1, 0 or −1. In each charge that it held, it also relaxed any new form among the lowest two that another learned potential found from those forms and 32 or more distortions. That search had two rounds, whose starts and forms are counted together, repeats included. The second had more and other distortions, and handed up to twice as many forms to r²SCAN. HSE06 relaxed the lowest of them and further starts, with the charge +1, 0 or −1. Each charge's lowest state was then solved again, in every functional, with a free spin and a search for lower electronic states. A charge counts only if it stays at the defect. Its periodic images are removed by this study's own solution of Komsa and Pasquarello's model, with a Gaussian charge and a fitted dipole between layers of calculated permittivity, lined up at the far atoms. As a check, HSE06 relaxed each state again in a cell of twice the area, without that search. A layer's band edges are calculated apart, in the same functional on a k-mesh, and lined up by the potential at its inner atoms. They are the bulk material's, and lack a thin layer's confinement, though a monolayer's are those of the lone sheet. A crystal's have r²SCAN's shift from spin–orbit coupling, which nothing else has, and a glass's lie in the tails of its bands. No energy has vibrations or temperature.", "known_errors": "Against 10 measured levels of dangling bonds at Si and SiC under SiO₂, HSE06 was 0.58 eV off on average (28% of the gap). That failed our check, as it did no better between like cases than predicting no change. On Si its +1/0 levels were on average 0.31 eV too low (28%), and its 0/−1 levels 0.13 eV too high (12%). On SiC those of a C adatom over a second-layer C, which may not be the measured centre, were 2.01 eV too high (62%). Against 46 measured levels of main-group defects in bulk crystals, placed in the middle of such stacks' channels, HSE06 gave a value for 43, and was 0.13 eV off on average (7% of the gap). That missed our marks, but beat predicting no change between like cases. Against 24 measured levels of transition metals placed likewise, HSE06 was 0.18 eV off on average (13% of the gap). That passed our check. Against 9 measured levels in insulators, which are less surely assigned, HSE06 gave a value for 7, and was 0.54 eV off on average (8% of the insulator's calculated gap), mostly too low. That missed our marks, but beat predicting no change between like cases. Against 36 measured valence offsets at insulators, HSE06 was 0.73 eV off on average (36% of their size), mostly too low. That missed our marks, but beat predicting no change between like cases. HSE06's isotropic hyperfine couplings were a median of 22% from 9 measured ones. That missed our marks, but beat predicting no change between like cases. A 4×4 k-mesh moved r²SCAN's formation energies of seven defects by up to 0.03 eV (about 1%) in a stack on Si that is 12 Å wide, and a Si vacancy's by 0.18 eV (about 5%) in one of 11 Å. The search for forms had one round unless the method says two, and it can miss a lower one, above all in a glass. After one round, a harder search put some charge over 0.1 eV lower in r²SCAN in 18 of 70 random defects, by 0.55 eV on average (19% of those formation energies) and up to 1.3. After two, a third round did so in 8 of 50 others, by 0.47 eV on average (23% of those formation energies) and up to 1.0. A state with fewer than two unpaired electrons had our DFT code's light search for lower electronic states, and its standard one lowered none of 180 such states. In 139 defects, VASP's r²SCAN levels on the same structures differed by 0.02 eV on average (0.8% of the first layer's HSE06 gap).", "notes": ["In HSE06 these atoms have left their sites in the clean stack, by up to 2.8 Å: in charge +1 and 0, Zn44; in charge −1, Zn44 and O186. The energies and levels of such a charge include that rearrangement.", "In HSE06's charge +1, 0 and −1 the stack has rebonded well beyond the defect, and an atom over 5 Å away has moved by over 1 Å. Its energy and levels include that rearrangement.", "In HSE06's charge −1 the added atom has pushed one of the stack's own over 2 Å away. The place given is the added atom's, and the trap may lie several Å from it.", "In a cell of twice the area, charge 0 relaxed to other bonds, which is part of its change there.", "In HSE06's charge +1 and −1 the atoms that have moved or rebonded reach nearly or right across the cell, so that form may need its own periodic images. ", "A level within about 1 eV of an edge of amorphous In₃GaZn₂O₈ may be that of a carrier which the glass traps by itself, beside the defect."], "conventions": "Edges, levels and orbitals count from each functional's own valence edge of amorphous In₃GaZn₂O₈, where that layer comes nearest to the defect. A formation energy has the Fermi level there, and exchanges atoms with Cl₂ molecules. Atoms keep their numbers in the clean stack. The near atoms' places count from the defect's centre, with z across the layers. Each is at its periodic image nearest that, so a bond may cross the cell's edge. An IAO charge is an atom's charge in our DFT code's intrinsic atomic orbitals. A distortion includes any shift of whole layers against each other, which so small a cell can exaggerate.", "band_edges_eV": {"HSE06": {"amorphous In₃GaZn₂O₈": {"valence": 0.0, "conduction": 2.26}, "amorphous HfO₂": {"valence": 0.03, "conduction": 5.58}}, "HISS": {"amorphous In₃GaZn₂O₈": {"valence": 0.0, "conduction": 3.19}, "amorphous HfO₂": {"valence": 0.03, "conduction": 6.38}}, "TASK": {"amorphous In₃GaZn₂O₈": {"valence": 0.0, "conduction": 2.07}, "amorphous HfO₂": {"valence": -0.16, "conduction": 5.16}}, "r²SCAN": {"amorphous In₃GaZn₂O₈": {"valence": 0.0, "conduction": 1.18}, "amorphous HfO₂": {"valence": -0.08, "conduction": 4.37}}}, "lowest held charges as the Fermi level rises through the gap of amorphous In₃GaZn₂O₈": {"HSE06": ["+1", "−1"], "HISS": ["+1", "−1"], "TASK": ["+1", "−1"], "r²SCAN": ["+1", "−1"]}, "charge_transition_levels": [{"charges": "+1/0", "eV": {"HSE06": 2.14, "HISS": 2.75, "TASK": 0.81, "r²SCAN": 0.98}, "against amorphous In₃GaZn₂O₈": {"in the gap": ["HSE06", "HISS", "TASK", "r²SCAN"]}, "in_HSE06": {"both_charges_can_be_the_lowest": false, "mass_weighted_distortion_angstrom_root_u": 14.3, "note": "The two charges differ in their bonds, so the distortion and any relaxation energy include that rebonding, which may have a barrier.", "from the edges of amorphous In₃GaZn₂O₈, eV": {"over_valence": 2.14, "under_conduction": 0.12}, "from the edges of amorphous HfO₂, eV": {"over_valence": 2.12, "under_conduction": 3.44}}}, {"charges": "+1/−1", "eV": {"HSE06": 1.5, "HISS": 2.01, "TASK": 0.31, "r²SCAN": 0.54}, "against amorphous In₃GaZn₂O₈": {"in the gap": ["HSE06", "HISS", "TASK", "r²SCAN"]}, "in_HSE06": {"both_charges_can_be_the_lowest": true, "mass_weighted_distortion_angstrom_root_u": 19.8, "note": "The two charges differ in their bonds, so the distortion and any relaxation energy include that rebonding, which may have a barrier.", "from the edges of amorphous In₃GaZn₂O₈, eV": {"over_valence": 1.5, "under_conduction": 0.77}, "from the edges of amorphous HfO₂, eV": {"over_valence": 1.47, "under_conduction": 4.08}}}, {"charges": "0/−1", "eV": {"HSE06": 0.85, "HISS": 1.28, "TASK": -0.19, "r²SCAN": 0.1}, "against amorphous In₃GaZn₂O₈": {"in the gap": ["HSE06", "HISS", "r²SCAN"], "under the valence edge": ["TASK"]}, "in_HSE06": {"both_charges_can_be_the_lowest": false, "mass_weighted_distortion_angstrom_root_u": 20.2, "note": "The two charges differ in their bonds, so the distortion and any relaxation energy include that rebonding, which may have a barrier.", "from the edges of amorphous In₃GaZn₂O₈, eV": {"over_valence": 0.85, "under_conduction": 1.42}, "from the edges of amorphous HfO₂, eV": {"over_valence": 0.82, "under_conduction": 4.73}, "at the fixed atoms of charge 0": {"vertical_level_eV": 2.98, "relaxation_energy_eV": 2.14}}}], "U = E(q+1) + E(q−1) − 2E(q), in eV, by q": {"0": {"HSE06": -1.3, "HISS": -1.47, "TASK": -1.0, "r²SCAN": -0.87}}, "charge_states": [{"charge": "+1", "formation_energy_eV": {"HSE06": 0.83, "HISS": 0.24, "r²SCAN": 1.48}, "in_HSE06": {"net_spin_moment_mu_B": 0, "atoms": [{"atom": "Cl261", "bonds_angstrom": {"O186": 1.684, "Zn44": 2.449}, "bond_angles_degrees": [99.9], "iao_charge": 0.31}, {"atom": "In5", "bonds_angstrom": {"O250": 2.02, "O105": 2.06, "O249": 2.07, "O191": 2.348, "O260": 2.377}, "iao_charge": 1.2, "iao_charge_in_the_clean_stack": 1.2}, {"atom": "O195", "bonds_angstrom": {"In2": 2.12, "In15": 2.146, "Hf143": 2.176, "Hf144": 2.554}, "bond_angles_degrees": [83.0, 90.3, 94.2, 103.9, 115.9, 140.1], "iao_charge": -0.84, "iao_charge_in_the_clean_stack": -0.85}, {"atom": "In6", "bonds_angstrom": {"O203": 2.009, "O118": 2.042, "O234": 2.05, "O93": 2.143}, "bond_angles_degrees": [93.7, 104.4, 108.5, 108.7, 110.2, 129.8], "iao_charge": 1.24, "iao_charge_in_the_clean_stack": 1.22}, {"atom": "O75", "bonds_angstrom": {"In27": 2.059, "In31": 2.102, "In32": 2.127}, "bond_angles_degrees": [100.2, 122.9, 135.6], "iao_charge": -0.83, "iao_charge_in_the_clean_stack": -0.81}, {"atom": "In27", "bonds_angstrom": {"O75": 2.059, "O81": 2.092, "O181": 2.11, "O234": 2.18, "O240": 2.183}, "iao_charge": 1.18, "iao_charge_in_the_clean_stack": 1.16}, {"atom": "O207", "bonds_angstrom": {"In31": 2.091, "Hf149": 2.13, "Hf150": 2.35, "Hf151": 2.36}, "bond_angles_degrees": [80.0, 91.3, 100.9, 105.2, 139.9, 150.4], "iao_charge": -0.81, "iao_charge_in_the_clean_stack": -0.83}, {"atom": "In32", "bonds_angstrom": {"O70": 2.124, "O75": 2.127, "O231": 2.148, "O192": 2.222, "O233": 2.234, "O93": 2.259}, "iao_charge": 1.16, "iao_charge_in_the_clean_stack": 1.17}], "new_bonds_angstrom": {"In5–O260": 2.38, "In24–O231": 2.18, "In27–O240": 2.18, "In35–O230": 2.27, "In36–O222": 2.33, "Zn44–O77": 2.04, "Zn44–O230": 2.0, "Zn44–Cl261": 2.45, "Hf144–O195": 2.55, "Hf151–O207": 2.36, "O186–Cl261": 1.68}, "broken_bonds_angstrom": {"In5–O195": 3.23, "In6–O75": 2.66, "In27–O207": 3.89, "In32–O230": 3.21, "Zn44–O110": 3.5, "Zn44–O186": 3.2, "Hf152–O231": 3.25, "Hf155–O238": 3.71}, "largest_move_of_a_host_atom_angstrom": {"within 5 Å": 1.56, "beyond": 1.23}, "included_correction_for_periodic_images_eV": 0.05, "near_atoms_angstrom": {"Cl261": [-1.06, -0.06, 0.35], "O67": [0.84, -0.93, -1.58], "O186": [-1.67, 1.18, -0.62], "O110": [-0.59, -2.08, 1.17], "Hf152": [2.44, -0.06, -0.74], "O231": [1.18, 0.54, 2.2], "O192": [1.62, 1.96, -0.52], "Zn44": [-0.65, 1.19, 2.42], "Zn53": [-1.05, -2.58, -0.64], "Hf155": [-0.28, 2.78, -0.93], "O230": [-0.87, 2.69, 1.12], "In13": [1.16, -1.82, 2.16], "O94": [-1.89, -1.36, -1.98], "O189": [-0.31, 1.49, -2.68], "O107": [2.73, -1.62, 0.68], "Hf141": [-0.41, -0.58, -3.21], "In32": [2.28, 2.28, 1.58], "Hf169": [-3.28, 0.12, -1.53], "O233": [3.68, 0.69, 0.86], "Hf151": [3.01, 3.16, -2.24], "O70": [1.51, 4.15, 2.21], "O93": [2.88, 2.09, 3.75], "In31": [5.07, 2.08, -0.06], "O75": [4.19, 3.2, 1.48], "Hf149": [-3.74, 3.94, -1.78], "O181": [3.78, -4.45, 1.72], "O203": [5.45, 0.21, 2.96], "O234": [-4.63, 3.38, 2.98], "O207": [5.18, 3.65, -1.44], "In6": [5.02, 2.02, 3.72], "O81": [-4.26, -4.87, 2.32], "Hf150": [4.36, -5.17, -1.75], "In27": [5.03, 4.93, 2.23], "O240": [3.92, 5.26, 4.08], "O118": [5.18, 1.99, 5.76], "O260": [-4.71, 0.97, 8.31], "O105": [-2.38, -0.76, 9.53], "In5": [-3.94, 0.24, 10.44], "O249": [-5.04, -1.45, 9.98], "O250": [-4.24, 2.05, 11.28], "O191": [-2.49, -0.3, 12.21], "Hf143": [-4.62, -0.14, -11.57], "Hf144": [3.33, -1.47, -12.57], "In2": [5.31, -2.26, 11.84], "In15": [4.59, 1.21, 12.55], "O195": [-5.46, -0.62, 13.16]}}, "higher_forms_without_the_electronic_search": {"HSE06": [{"eV_higher": 0.1, "net_spin_moment_mu_B": 0, "new_bonds_angstrom": {"In5–O260": 2.43, "In24–O231": 2.17, "In27–O240": 2.16, "In36–O222": 2.28, "Zn44–O77": 2.02, "Zn44–O230": 1.97, "Zn44–Cl261": 2.43, "Hf144–O195": 2.56, "Hf151–O207": 2.47, "O186–Cl261": 1.71}, "broken_bonds_angstrom": {"In5–O195": 3.21, "In6–O75": 2.5, "In27–O207": 3.79, "Zn44–O110": 3.42, "Zn44–O186": 3.11, "Hf152–O231": 3.28, "Hf155–O238": 3.57}}], "r²SCAN": [{"eV_higher": 0.05, "net_spin_moment_mu_B": 0, "new_bonds_angstrom": {"In5–O260": 2.41, "In24–O231": 2.19, "In27–O240": 2.2, "In36–O222": 2.28, "Zn44–O77": 2.02, "Zn44–O230": 1.97, "Zn44–Cl261": 2.42, "Hf144–O195": 2.54, "O186–Cl261": 1.78}, "broken_bonds_angstrom": {"In5–O195": 3.23, "In27–O207": 3.11, "Zn44–O110": 3.41, "Zn44–O186": 3.08, "Hf152–O231": 3.26, "Hf155–O238": 3.1}}, {"eV_higher": 0.09, "net_spin_moment_mu_B": 0, "new_bonds_angstrom": {"In13–Cl261": 2.45, "In24–O231": 2.21, "In27–O240": 2.19, "In36–O222": 2.28, "In39–O110": 2.15, "Zn44–O77": 2.08, "Zn44–O230": 1.93, "Zn49–O99": 2.17, "Zn49–Cl261": 2.31, "Zn53–Cl261": 2.31, "O102–O110": 1.5}, "broken_bonds_angstrom": {"In27–O207": 3.04, "In39–O102": 2.97, "Zn44–O110": 5.12, "Zn44–O186": 2.97, "Zn49–O110": 3.01, "Zn53–O110": 3.34, "Hf152–O231": 3.24}}, {"eV_higher": 0.33, "net_spin_moment_mu_B": 0, "new_bonds_angstrom": {"In5–O260": 2.35, "In24–O231": 2.1, "In27–O240": 2.18, "In35–O186": 2.24, "In36–O222": 2.23, "Zn44–O77": 2.15, "Zn44–O230": 1.97, "Zn54–O96": 2.21, "O67–O184": 1.52, "Hf144–O195": 2.6, "Hf151–O207": 2.33, "Hf152–Cl261": 2.47, "Hf155–Cl261": 2.95}, "broken_bonds_angstrom": {"In5–O195": 3.27, "In27–O207": 3.92, "Zn44–O110": 3.38, "Zn44–O186": 3.04, "Hf152–O231": 3.39, "Hf155–O238": 3.82, "Hf166–O184": 3.0, "Hf169–O208": 3.0}}, {"eV_higher": 0.56, "net_spin_moment_mu_B": 0, "new_bonds_angstrom": {"In5–O260": 2.41, "In24–O231": 2.28, "Zn44–O77": 2.09, "Zn44–O230": 2.03, "Zn44–Cl261": 2.46, "Hf144–O195": 2.56, "Hf149–O186": 2.12, "Hf155–Cl261": 2.6, "Hf169–Cl261": 2.56, "Hf175–O186": 2.56, "O186–O244": 1.5}, "broken_bonds_angstrom": {"In5–O195": 3.25, "Zn44–O110": 3.2, "Zn44–O186": 5.05, "Hf141–O208": 2.94, "Hf152–O231": 3.07, "Hf155–O186": 3.03}}, {"eV_higher": 0.68, "net_spin_moment_mu_B": 0, "new_bonds_angstrom": {"In5–O260": 2.4, "In24–O231": 2.26, "In27–O240": 2.25, "In31–O186": 2.28, "In35–O230": 2.23, "In38–O186": 2.2, "Zn44–O77": 2.17, "Zn44–Cl261": 2.51, "O62–Hf149": 2.59, "O62–O186": 1.5, "O99–Hf162": 2.18, "Hf144–O195": 2.58, "Hf151–O207": 2.39, "Hf155–Cl261": 2.59, "Hf169–Cl261": 2.52}, "broken_bonds_angstrom": {"In5–O195": 3.23, "In27–O207": 3.96, "In32–O230": 3.17, "In38–O62": 3.08, "Zn44–O110": 2.96, "Zn44–O186": 4.35, "Zn53–O99": 2.44, "O62–Hf169": 3.01, "Hf152–O231": 3.16, "Hf155–O186": 4.79, "Hf155–O238": 3.96, "Hf158–O219": 3.15}}, {"eV_higher": 0.91, "net_spin_moment_mu_B": 0, "new_bonds_angstrom": {"Zn49–O215": 2.11, "Zn53–Cl261": 2.26, "O110–Cl261": 1.69}, "broken_bonds_angstrom": {"Zn44–O110": 3.43, "Zn53–O110": 2.92}}, {"eV_higher": 0.96, "net_spin_moment_mu_B": 0, "new_bonds_angstrom": {"In35–O186": 2.37, "Zn44–O77": 1.93, "Zn44–O103": 2.15, "Zn44–O230": 1.9, "Zn44–Cl261": 2.43, "Zn54–O96": 2.2, "O231–Cl261": 1.7}, "broken_bonds_angstrom": {"In32–O231": 2.64, "Zn44–O110": 4.74, "Zn44–O186": 3.23, "Zn44–O231": 2.8}}]}}, {"charge": "0", "formation_energy_eV": {"HSE06": 2.98, "HISS": 2.99, "r²SCAN": 2.46}, "in_HSE06": {"net_spin_moment_mu_B": 1, "atoms": [{"atom": "Cl261", "bonds_angstrom": {"Hf152": 2.581, "Zn44": 2.659, "Hf155": 2.883}, "bond_angles_degrees": [82.2, 90.9, 119.2], "iao_charge": -0.19}, {"atom": "O67", "bonds_angstrom": {"Hf152": 2.121, "Hf141": 2.146, "Hf145": 2.4}, "bond_angles_degrees": [98.7, 106.3, 146.7], "iao_charge": -0.6, "iao_charge_in_the_clean_stack": -0.84}, {"atom": "In5", "bonds_angstrom": {"O250": 2.019, "O105": 2.058, "O249": 2.071, "O260": 2.366, "O191": 2.403}, "iao_charge": 1.19, "iao_charge_in_the_clean_stack": 1.2}, {"atom": "O195", "bonds_angstrom": {"In2": 2.115, "In15": 2.146, "Hf143": 2.171, "Hf144": 2.548}, "bond_angles_degrees": [83.5, 91.0, 94.3, 104.0, 115.3, 140.7], "iao_charge": -0.84, "iao_charge_in_the_clean_stack": -0.85}, {"atom": "In9", "bonds_angstrom": {"O132": 2.044, "O260": 2.135, "O65": 2.159, "O83": 2.203, "O121": 2.323, "O250": 2.373}, "iao_charge": 1.17, "iao_charge_in_the_clean_stack": 1.18}, {"atom": "O218", "bonds_angstrom": {"Ga20": 2.006, "Zn42": 2.076, "In15": 2.08}, "bond_angles_degrees": [97.2, 100.4, 155.6], "iao_charge": -0.94, "iao_charge_in_the_clean_stack": -0.91}, {"atom": "In27", "bonds_angstrom": {"O75": 2.066, "O81": 2.08, "O181": 2.119, "O240": 2.183, "O234": 2.192}, "iao_charge": 1.17, "iao_charge_in_the_clean_stack": 1.16}, {"atom": "O207", "bonds_angstrom": {"In31": 2.075, "Hf149": 2.171, "Hf151": 2.297, "Hf150": 2.404}, "bond_angles_degrees": [81.0, 90.5, 100.0, 106.6, 136.2, 152.1], "iao_charge": -0.81, "iao_charge_in_the_clean_stack": -0.83}], "new_bonds_angstrom": {"In5–O260": 2.37, "In24–O231": 2.07, "In27–O240": 2.18, "In35–O186": 2.23, "In36–O222": 2.22, "Zn44–O77": 2.15, "Zn44–O230": 1.97, "Zn44–Cl261": 2.66, "Zn54–O96": 2.24, "Hf144–O195": 2.55, "Hf151–O207": 2.3, "Hf152–Cl261": 2.58, "Hf155–Cl261": 2.88}, "broken_bonds_angstrom": {"In5–O195": 3.28, "In9–O218": 2.83, "In27–O207": 3.91, "Zn44–O110": 3.53, "Zn44–O186": 3.07, "Hf152–O231": 3.4, "Hf155–O238": 3.81, "Hf169–O208": 2.86}, "largest_move_of_a_host_atom_angstrom": {"within 5 Å": 1.43, "beyond": 1.3}, "hirshfeld_spins": {"O67": 0.55, "Cl261": 0.23, "O184": 0.14}, "hyperfine_couplings_MHz": [{"atom": "O67", "isotope": "O-17", "isotropic": -55.4, "principal_values": [-256.2, 44.0, 45.9]}, {"atom": "Cl261", "isotope": "Cl-35", "isotropic": 54.8, "principal_values": [6.2, 6.4, 151.8]}, {"atom": "O184", "isotope": "O-17", "isotropic": -30.1, "principal_values": [-81.3, -4.8, -4.3]}, {"atom": "O231", "isotope": "O-17", "isotropic": -6.1, "principal_values": [-11.9, -3.3, -3.2]}], "localised_orbitals": [{"eV": 2.75, "spin": "down", "filling": 0.0, "share_on_the_near_atoms": 0.78, "largest_shares": {"O67": 0.47, "Cl261": 0.22, "O184": 0.12}}], "included_correction_for_periodic_images_eV": -0.01, "near_atoms_angstrom": {"Cl261": [0.0, 0.0, 0.0], "O67": [0.9, -0.86, -1.89], "Hf152": [2.47, 0.0, -0.75], "Zn44": [-0.64, 1.06, 2.35], "O231": [1.21, 0.44, 2.37], "O110": [-0.67, -2.31, 1.31], "Zn53": [-1.05, -2.52, -0.53], "O186": [-2.08, 1.85, -0.25], "O230": [-0.08, 2.56, 1.21], "O192": [1.79, 2.09, -0.73], "Hf155": [-0.32, 2.73, -0.87], "O94": [-1.89, -1.22, -1.85], "In13": [1.08, -1.79, 2.16], "O189": [-0.51, 1.51, -2.63], "O107": [2.73, -1.6, 0.67], "Hf169": [-3.12, 0.32, -1.16], "Hf141": [-0.63, -0.54, -3.37], "Hf145": [1.96, -2.93, -2.46], "Hf151": [3.02, 3.15, -2.2], "In31": [4.95, 2.12, 0.01], "O75": [4.1, 3.2, 1.58], "Hf149": [-3.72, 3.83, -1.79], "O181": [3.81, -4.42, 1.68], "O234": [-4.62, 3.36, 2.93], "O207": [5.15, 3.57, -1.46], "O81": [-4.29, -4.84, 2.27], "Hf150": [4.41, -5.17, -1.78], "In27": [5.04, 4.93, 2.2], "O240": [3.95, 5.3, 4.06], "O260": [-4.7, 1.0, 8.27], "O83": [3.8, 2.65, 8.63], "O105": [-2.38, -0.75, 9.53], "Zn42": [4.65, -0.41, 8.81], "O65": [-5.02, 4.29, 7.58], "O121": [-2.8, 3.3, 9.33], "Ga20": [2.78, 1.69, 10.03], "In9": [-5.08, 2.87, 9.21], "In5": [-3.95, 0.27, 10.39], "O249": [-5.03, -1.45, 9.97], "O218": [4.51, 0.79, 10.51], "O250": [-4.26, 2.06, 11.28], "O191": [-2.48, -0.29, 12.21], "Hf143": [-4.62, -0.14, -11.57], "O132": [-5.44, 4.43, 10.49], "Hf144": [3.33, -1.47, -12.56], "In2": [5.31, -2.25, 11.84], "In15": [4.6, 1.21, 12.54], "O195": [-5.46, -0.62, 13.17]}}, "change of HSE06's formation energy in a cell of twice the area, eV": 0.14, "higher_forms_without_the_electronic_search": {"HSE06": [{"eV_higher": 0.06, "net_spin_moment_mu_B": 1, "new_bonds_angstrom": {"In5–O260": 2.4, "In24–O231": 2.15, "In27–O240": 2.18, "In35–O186": 2.3, "In36–O222": 2.25, "Zn44–O77": 2.08, "Zn44–O230": 1.98, "Zn44–Cl261": 2.42, "Hf144–O195": 2.54, "Hf151–O207": 2.32, "Hf169–Cl261": 2.69}, "broken_bonds_angstrom": {"In5–O195": 3.26, "In9–O218": 2.77, "In27–O207": 3.87, "Zn44–O110": 3.55, "Zn44–O186": 3.18, "Hf152–O231": 3.28, "Hf155–O238": 3.8}}], "r²SCAN": [{"eV_higher": 0.08, "net_spin_moment_mu_B": 1, "new_bonds_angstrom": {"In5–O260": 2.37, "In24–O231": 2.16, "In27–O240": 2.2, "In35–O186": 2.27, "In36–O222": 2.26, "Zn44–O77": 2.07, "Zn44–O230": 1.97, "Zn44–Cl261": 2.41, "Zn54–O96": 2.27, "Hf144–O195": 2.54, "Hf149–O186": 2.83, "Hf151–O207": 2.3, "Hf169–Cl261": 2.67}, "broken_bonds_angstrom": {"In5–O195": 3.27, "In27–O207": 3.86, "Zn44–O110": 3.6, "Zn44–O186": 3.21, "Hf152–O231": 3.28, "Hf155–O238": 3.84}}, {"eV_higher": 0.14, "net_spin_moment_mu_B": 1, "new_bonds_angstrom": {"In13–Cl261": 2.54, "In24–O231": 2.18, "In27–O240": 2.19, "In36–O222": 2.26, "In39–O110": 2.16, "Zn44–O77": 2.06, "Zn44–O230": 1.94, "Zn44–Cl261": 2.49, "Zn49–O99": 2.15, "Zn49–Cl261": 2.38, "Zn53–Cl261": 2.32}, "broken_bonds_angstrom": {"In27–O207": 3.11, "In39–O102": 2.85, "Zn44–O110": 4.88, "Zn44–O186": 3.02, "Zn49–O110": 2.48, "Hf152–O231": 3.2}}, {"eV_higher": 0.2, "net_spin_moment_mu_B": 1, "new_bonds_angstrom": {"In5–O260": 2.39, "In24–O231": 2.22, "In31–O244": 2.21, "Zn44–O77": 2.04, "Zn44–O230": 2.0, "Zn44–Cl261": 2.37, "Hf144–O195": 2.53, "Hf149–O186": 2.24, "Hf169–Cl261": 2.8}, "broken_bonds_angstrom": {"In5–O195": 3.28, "In32–O230": 2.98, "Zn44–O110": 3.51, "Zn44–O186": 4.05, "Hf152–O231": 3.16, "Hf155–O238": 3.16}}, {"eV_higher": 0.35, "net_spin_moment_mu_B": 1, "new_bonds_angstrom": {"In5–O260": 2.37, "In24–O231": 2.16, "In31–O244": 2.28, "Zn44–O77": 2.11, "Zn44–O230": 1.99, "Zn44–Cl261": 2.52, "Hf144–O195": 2.53, "Hf149–O186": 2.27, "Hf155–Cl261": 2.88}, "broken_bonds_angstrom": {"In5–O195": 3.3, "In32–O230": 2.97, "Zn44–O110": 3.55, "Zn44–O186": 3.92, "Hf152–O231": 3.18, "Hf155–O238": 3.17}}]}}, {"charge": "−1", "formation_energy_eV": {"HSE06": 3.83, "HISS": 4.27, "r²SCAN": 2.56}, "in_HSE06": {"net_spin_moment_mu_B": 0, "atoms": [{"atom": "Cl261", "bonds_angstrom": {"Hf169": 2.498, "Zn44": 2.505, "Hf155": 2.563}, "bond_angles_degrees": [94.4, 110.0, 142.6], "iao_charge": -0.27}, {"atom": "In5", "bonds_angstrom": {"O250": 2.015, "O105": 2.053, "O249": 2.067, "O191": 2.404, "O260": 2.422}, "iao_charge": 1.19, "iao_charge_in_the_clean_stack": 1.2}, {"atom": "O195", "bonds_angstrom": {"In2": 2.118, "In15": 2.146, "Hf143": 2.186, "Hf144": 2.537}, "bond_angles_degrees": [83.5, 91.2, 94.2, 103.3, 115.9, 140.7], "iao_charge": -0.84, "iao_charge_in_the_clean_stack": -0.85}, {"atom": "In27", "bonds_angstrom": {"O75": 2.114, "O81": 2.116, "O181": 2.12, "O238": 2.181, "O234": 2.209, "O240": 2.341}, "iao_charge": 1.15, "iao_charge_in_the_clean_stack": 1.16}, {"atom": "O207", "bonds_angstrom": {"In31": 2.109, "Hf151": 2.16, "Hf149": 2.187, "Hf150": 2.489}, "bond_angles_degrees": [82.0, 88.1, 92.0, 102.7, 119.3, 165.0], "iao_charge": -0.77, "iao_charge_in_the_clean_stack": -0.83}, {"atom": "In35", "bonds_angstrom": {"O186": 2.069, "O234": 2.077, "O134": 2.127, "O103": 2.173, "O62": 2.225}, "iao_charge": 1.07, "iao_charge_in_the_clean_stack": 1.12}, {"atom": "O238", "bonds_angstrom": {"Zn46": 2.037, "In27": 2.181, "Hf150": 2.235, "Hf149": 2.315}, "bond_angles_degrees": [83.7, 91.1, 91.5, 112.7, 133.6, 150.2], "iao_charge": -0.95, "iao_charge_in_the_clean_stack": -1.0}, {"atom": "Zn44", "bonds_angstrom": {"O231": 1.932, "O134": 1.984, "O230": 2.007, "O77": 2.094, "Cl261": 2.505}, "iao_charge": 1.52, "iao_charge_in_the_clean_stack": 1.53}], "new_bonds_angstrom": {"In5–O260": 2.42, "In24–O231": 2.23, "In27–O238": 2.18, "In27–O240": 2.34, "In35–O186": 2.07, "In36–O222": 2.31, "Zn44–O77": 2.09, "Zn44–O230": 2.01, "Zn44–Cl261": 2.51, "Zn46–O186": 2.01, "Zn49–O99": 2.17, "Zn54–O96": 2.28, "Hf144–O195": 2.54, "Hf149–O186": 2.19, "Hf150–O238": 2.24, "Hf151–O207": 2.16, "Hf155–Cl261": 2.56, "Hf169–Cl261": 2.5}, "broken_bonds_angstrom": {"In5–O195": 3.26, "In27–O207": 4.04, "In35–O238": 3.64, "Zn44–O110": 3.26, "Zn44–O186": 3.93, "Zn46–O96": 2.53, "Zn53–O99": 2.51, "Hf152–O231": 3.13, "Hf155–O238": 5.26, "Hf169–O186": 4.06}, "largest_move_of_a_host_atom_angstrom": {"within 5 Å": 2.82, "beyond": 2.64}, "included_correction_for_periodic_images_eV": 0.05, "near_atoms_angstrom": {"Cl261": [-1.35, 0.73, -0.07], "O67": [0.7, -0.85, -1.51], "O110": [-0.7, -1.99, 1.19], "O231": [1.13, 0.4, 2.11], "Zn53": [-0.76, -2.23, -0.66], "Hf152": [2.37, -0.04, -0.73], "Zn44": [-0.67, 1.06, 2.32], "O192": [1.64, 2.01, -0.67], "O230": [-0.16, 2.67, 1.23], "In13": [1.07, -1.83, 2.14], "Hf155": [-0.31, 2.92, -0.88], "O189": [-0.45, 1.54, -2.65], "O94": [-1.95, -1.4, -1.99], "O107": [2.68, -1.65, 0.64], "Hf141": [-0.47, -0.54, -3.21], "Hf169": [-3.3, 0.12, -1.5], "O134": [-2.56, 0.62, 2.71], "In35": [-3.18, 2.46, 1.84], "O62": [-4.27, 1.17, 0.39], "O77": [-0.49, 1.02, 4.41], "O186": [-2.71, 3.73, 0.28], "Hf151": [3.05, 3.12, -2.21], "O103": [-1.96, 3.48, 3.32], "In31": [4.94, 2.1, -0.02], "O75": [4.08, 3.09, 1.63], "Hf149": [-3.76, 3.94, -1.63], "O181": [3.77, -4.37, 1.71], "O207": [5.14, 3.32, -1.72], "Zn46": [-3.3, -5.41, 0.72], "O234": [-4.67, 3.43, 2.92], "O81": [-4.27, -4.86, 2.36], "O238": [-5.09, 4.94, -0.02], "Hf150": [4.52, -5.27, -1.58], "In27": [5.03, 4.95, 1.97], "O240": [3.94, 5.27, 4.02], "O260": [-4.72, 0.95, 8.22], "O105": [-2.37, -0.77, 9.53], "In5": [-3.94, 0.23, 10.4], "O249": [-5.02, -1.48, 9.97], "O250": [-4.23, 2.01, 11.29], "O191": [-2.45, -0.32, 12.21], "Hf143": [-4.61, -0.15, -11.57], "Hf144": [3.35, -1.5, -12.58], "In2": [5.33, -2.29, 11.83], "In15": [4.63, 1.18, 12.52], "O195": [-5.45, -0.65, 13.15]}}, "higher_forms_without_the_electronic_search": {"r²SCAN": [{"eV_higher": 0.39, "net_spin_moment_mu_B": 0, "new_bonds_angstrom": {"In5–O260": 2.36, "In24–O231": 2.14, "In27–O240": 2.28, "In35–O186": 2.2, "In36–O222": 2.26, "Zn44–O77": 2.12, "Zn44–O230": 1.98, "Zn44–Cl261": 2.39, "Zn54–O96": 2.2, "Hf144–O195": 2.53, "Hf149–O186": 2.34, "Hf151–O207": 2.27, "Hf155–Cl261": 2.82, "Hf169–Cl261": 2.6}, "broken_bonds_angstrom": {"In5–O195": 3.28, "In27–O207": 3.89, "Zn44–O110": 3.69, "Zn44–O186": 3.39, "Hf152–O231": 3.32, "Hf155–O238": 4.09, "Hf169–O208": 3.03}}, {"eV_higher": 0.51, "net_spin_moment_mu_B": 0, "new_bonds_angstrom": {"In5–O260": 2.37, "In24–O231": 2.21, "In31–O244": 2.21, "In35–O230": 2.23, "Zn44–O77": 2.12, "Zn44–Cl261": 2.36, "Hf144–O195": 2.52, "Hf149–O186": 2.12, "Hf155–Cl261": 2.87, "Hf169–Cl261": 2.69}, "broken_bonds_angstrom": {"In5–O195": 3.31, "In32–O230": 3.17, "Zn44–O110": 3.64, "Zn44–O186": 4.08, "Hf152–O231": 3.13, "Hf155–O238": 3.43}}, {"eV_higher": 0.79, "net_spin_moment_mu_B": 0, "new_bonds_angstrom": {"In5–O260": 2.37, "In24–O231": 2.29, "In27–O238": 2.23, "In27–O240": 2.2, "In31–O61": 2.27, "In31–O238": 2.35, "In35–O186": 2.11, "In36–O222": 2.24, "Zn44–O77": 2.17, "Zn44–O230": 2.01, "Zn44–Cl261": 2.54, "Zn46–O186": 2.02, "Zn49–O99": 2.07, "Zn53–O67": 2.08, "Zn54–O96": 2.11, "Hf144–O195": 2.53, "Hf149–O186": 2.19, "Hf150–O238": 2.19, "Hf155–Cl261": 2.57, "Hf169–O207": 2.16, "Hf169–Cl261": 2.53}, "broken_bonds_angstrom": {"In5–O195": 3.28, "In27–O207": 4.63, "In31–O111": 3.05, "In35–O238": 3.66, "In39–O61": 2.78, "Zn44–O110": 3.18, "Zn44–O186": 4.01, "Zn46–O96": 2.91, "Zn53–O99": 2.66, "Zn54–O234": 2.4, "O94–Hf169": 3.06, "O108–Hf148": 3.21, "Hf149–O238": 2.91, "Hf150–O207": 3.6, "Hf152–O231": 3.19, "Hf155–O186": 2.99, "Hf155–O238": 5.61, "Hf169–O186": 3.5, "Hf169–O208": 3.41}}]}}], "agreement_of_the_functionals": {"formation_energies_of_one_sign": "3 of 3"}, "run_times": ["r²SCAN relaxation in our DFT code, 40 runs (260 to 261 atoms): 135 to 2,001 s each on 16 vCPUs (AMD EPYC, AMD EPYC 9755, Intel Xeon, Intel Xeon 6975P-C).", "search of the defect's forms with the learned potential PET-MAD, 2 runs (261 atoms): 456 to 491 s each on 16 vCPUs (AMD EPYC).", "r²SCAN single point with a search for lower states in our DFT code, 4 runs (260 to 261 atoms): 204 to 217 s each on 32 vCPUs (AMD EPYC).", "r²SCAN rough single points on the proposed forms in our DFT code, 6 runs (261 atoms): 176 to 600 s each on 16 vCPUs (AMD EPYC, Intel Xeon).", "relaxations with a learned potential, and not DFT, 6 runs (261 atoms): 9 to 26 s each on one shared H100.", "r²SCAN single point with a search for lower states in our DFT code (261 atoms): 19 s on one H100.", "HSE06 relaxation in our DFT code (260 atoms): 35 s on one H200.", "HSE06 single point with a search for lower states in our DFT code (260 atoms): 1,199 s on 32 vCPUs (AMD EPYC).", "HSE06 relaxation in our DFT code, 9 runs (261 to 521 atoms): 23 to 243 s each on one H100.", "HSE06 single point with a search for lower states in our DFT code, 5 runs (261 atoms): 62 to 151 s each on one H100.", "HISS single point with a search for lower states in our DFT code, 3 runs (261 atoms): 77 to 91 s each on one H100.", "HISS single point with a search for lower states in our DFT code (260 atoms): 1,479 s on 32 vCPUs (AMD EPYC).", "TASK single point with a search for lower states in our DFT code, 3 runs (261 atoms): 19 s each on one H100.", "TASK single point with a search for lower states in our DFT code (260 atoms): 177 s on 32 vCPUs (AMD EPYC).", "r²SCAN relaxation in our DFT code (260 atoms): 21 s on one H100."]}